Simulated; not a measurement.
{"pair": "Pd–Pb", "atomic_numbers": [46, 82], "series": ["Short-range repulsion between Pd and another atom", "Short-range repulsion between Pb and another atom"], "about": "The energy of two neutral atoms as they're pushed together, over that of the separate atoms in the same method. It sets how an ion scatters and slows in plasma etching, sputtering and implantation. Each value is that of the lowest electronic state found with the nuclei at rest. A real collision can be too fast to stay in that state, and can eject electrons, and in a solid the neighbours change the last few eV.", "method": "All-electron calculations in PySCF, spin-unrestricted, with scalar relativity (spin-free X2C), Gaussian nuclei, density fitting and no spin–orbit coupling. The basis is Dyall's uncontracted all-electron triple-zeta one, to which we added even-tempered diffuse functions, and d and f functions in its gaps. It has no counterpoise correction. Of the functionals, r²SCAN is the main one, and only ωB97M-V has a term for dispersion.", "search": "At each distance r²SCAN searched the spins and the numbers of filled σ, π, δ and φ orbitals, in the like double-zeta basis, with real orbitals and the symmetry C2v. It moved one electron at a time, tried the neighbouring distances' configurations and orbitals, and tried opposite spins on the two atoms. The other methods ranked up to twelve of its configurations within 2 eV of its lowest, in that basis. Its own lowest few and each of theirs were then run in the triple-zeta basis, where each method gives its lowest. They all start from r²SCAN's orbitals, so they can miss a state that it puts higher or lacks, as where Hartree–Fock would part the two spins further, or slide into another of the same symmetry. No solution's stability was tested, so one may be a saddle point, and too high. For each free atom, up to eight within 2 eV were run in every method. A d-block atom was also run from every high-spin filling of its s and d orbitals, and of their hybrids. Under about 100 eV, Hartree–Fock then made a like search of its own for the pair, and gives the lower of its two results. MP2 and CCSD(T) weren't run on that search's states.", "correlated_methods": "CCSD(T) is unrestricted MP2 in the triple-zeta basis, plus the difference between CCSD(T) and MP2 in the double-zeta one, without its highest empty orbitals. For the pair it's the lowest over the configurations that are lowest in r²SCAN, ωB97M-V or MP2. A run with an amplitude over 0.6 has broken down, and isn't counted, for the pair or for an atom. CCSD(T) also needs the same Hartree–Fock determinant in both bases. So under 100 eV it isn't given where a jump in the difference between their MP2 correlation energies suggests otherwise, as at about 0.2% of points. MP2 and CCSD(T) correlate the outer 30 of the 128 electrons, and are given only at distances where a gap still lies between those and the rest. In MP2 tests of four heavy pairs that freeze shallow shells, that raised the repulsion by up to 4% at 20 to 110 eV, and by up to 16% at a few eV.", "formulas": "ZBL, Kr–C and Molière aren't calculations of this pair. They're the general screened Coulomb formulas that simulators of sputtering and implantation use, with the last two on Firsov's screening length, as in SDTrimSP's manual (Mutzke et al., report IPP 2019-02).", "numerical_checks": "A sample of 89 pairs was searched again, about twice as widely. Atoms with open d shells are the hardest to search, and there is one such atom in 39 of those pairs, and two in 14. Of the sample's 1845 distances, the second search was over 0.05 eV lower at 5 (at worst by 0.08 eV, for Mg–La at 2.2 Å, or 4% of its energy of 2.11 eV), and the first at 4 (at worst by 0.12 eV, for Br–Zr at 2 Å, or 7.1% of its energy of -1.67 eV). At 24 test geometries of 12 pairs, a much finer grid, exact integrals on the same density, and dropping fewer nearly dependent functions each moved r²SCAN's repulsion by at most 0.004 eV, and at most 0.7%.", "lab_check": "This sort of pair hasn't been checked against measurements, which we have only for pairs of noble gases. Pairs of noble gases missed our check against 26 curves of 14 pairs, which were fitted to the scattering of fast beams between 1954 and 1974, and mostly come from one review (Leonas, Sov. Phys. Usp. 15, 266 (1973)). At the middles of those curves, from 0.4 to 78 eV, r²SCAN's closest approach is off by a mean 5.4% (the mark was 5%, the signed mean is +3.7% and the worst 13%), CCSD(T)'s by 5.4% and the ZBL formula's by 9.7%. In its changes between pairs, of a mean 0.61 Å, r²SCAN is off by 21% (the mark was a third), with the right sign in 219 of the 222 over 0.1 Å.", "doubts": ["All the methods lack spin–orbit coupling, which is strong in Pb. In rough tests of six pairs with W, Pt, Pb or Bi (smeared r²SCAN without spin, in the double-zeta basis), it raised the repulsion by 8 to 48% at 2 to 5 eV, and moved it by up to 5% near 35 eV, and by at most 0.6% over 200 eV. So the last few eV are probably too low, and the free atom's spin needn't be the real one's."], "free_atoms_in_r²SCAN": {"Pd": {"spin": 0, "highest_filled_level_eV": -4.03, "spin_in_other_methods": {"Hartree–Fock": 2}}, "Pb": {"spin": 2, "highest_filled_level_eV": -4.2}}, "energies_eV": [{"distance_Å": 0.4, "r²SCAN": 8363.7, "LDA": 8340.9, "PBE0": 8357.9, "ωB97M-V": 8363.2, "Hartree–Fock": 8375.0, "ZBL": 9086.9, "Kr–C": 7891.3, "Molière": 9566.0}, {"distance_Å": 0.45, "r²SCAN": 5844.4, "LDA": 5825.9, "PBE0": 5840.2, "ωB97M-V": 5844.6, "Hartree–Fock": 5854.8, "ZBL": 6400.8, "Kr–C": 5486.9, "Molière": 6909.9}, {"distance_Å": 0.5, "r²SCAN": 4218.8, "LDA": 4203.6, "PBE0": 4215.8, "ωB97M-V": 4219.6, "Hartree–Fock": 4228.3, "ZBL": 4612.5, "Kr–C": 3901.9, "Molière": 5066.4}, {"distance_Å": 0.6, "r²SCAN": 2358.1, "LDA": 2346.3, "PBE0": 2356.4, "ωB97M-V": 2359.4, "Hartree–Fock": 2367.9, "ZBL": 2524.9, "Kr–C": 2081.1, "Molière": 2812.0}, {"distance_Å": 0.7, "r²SCAN": 1365.6, "LDA": 1356.0, "PBE0": 1364.0, "ωB97M-V": 1366.7, "Hartree–Fock": 1373.4, "MP2": 1367.3, "CCSD(T)": 1368.6, "ZBL": 1457.2, "Kr–C": 1170.4, "Molière": 1608.2}, {"distance_Å": 0.8, "r²SCAN": 809.6, "LDA": 802.5, "PBE0": 808.7, "ωB97M-V": 810.8, "Hartree–Fock": 815.9, "MP2": 810.5, "CCSD(T)": 811.7, "ZBL": 874.9, "Kr–C": 683.4, "Molière": 939.5}, {"distance_Å": 0.9, "r²SCAN": 498.9, "LDA": 493.6, "PBE0": 498.5, "ωB97M-V": 500.2, "Hartree–Fock": 504.3, "MP2": 499.5, "CCSD(T)": 500.5, "ZBL": 542.2, "Kr–C": 409.9, "Molière": 557.6}, {"distance_Å": 1.0, "r²SCAN": 317.4, "LDA": 313.3, "PBE0": 317.4, "ωB97M-V": 318.9, "Hartree–Fock": 322.5, "MP2": 318.0, "CCSD(T)": 319.0, "ZBL": 345.2, "Kr–C": 250.7, "Molière": 335.1}, {"distance_Å": 1.1, "r²SCAN": 205.3, "LDA": 202.0, "PBE0": 205.5, "ωB97M-V": 206.7, "Hartree–Fock": 209.8, "MP2": 205.8, "CCSD(T)": 206.7, "ZBL": 225.0, "Kr–C": 155.6, "Molière": 203.4}, {"distance_Å": 1.2, "r²SCAN": 133.7, "LDA": 130.7, "PBE0": 134.1, "ωB97M-V": 135.2, "Hartree–Fock": 138.6, "MP2": 134.0, "CCSD(T)": 134.9, "ZBL": 149.8, "Kr–C": 97.67, "Molière": 124.5}, {"distance_Å": 1.3, "r²SCAN": 86.68, "LDA": 84.26, "PBE0": 87.11, "ωB97M-V": 88.06, "Hartree–Fock": 90.85, "MP2": 86.82, "CCSD(T)": 87.64, "ZBL": 101.6, "Kr–C": 61.84, "Molière": 76.75}, {"distance_Å": 1.4, "r²SCAN": 55.75, "LDA": 53.76, "PBE0": 56.15, "ωB97M-V": 56.9, "Hartree–Fock": 59.16, "MP2": 55.51, "CCSD(T)": 56.33, "ZBL": 70.18, "Kr–C": 39.42, "Molière": 47.59}, {"distance_Å": 1.5, "r²SCAN": 35.18, "LDA": 33.39, "PBE0": 35.63, "ωB97M-V": 36.41, "Hartree–Fock": 38.34, "MP2": 34.73, "CCSD(T)": 35.59, "ZBL": 49.22, "Kr–C": 25.28, "Molière": 29.66}, {"distance_Å": 1.6, "r²SCAN": 21.65, "LDA": 19.8, "PBE0": 22.11, "ωB97M-V": 22.79, "Hartree–Fock": 24.76, "MP2": 20.78, "CCSD(T)": 21.74, "ZBL": 35.01, "Kr–C": 16.29, "Molière": 18.57}, {"distance_Å": 1.8, "r²SCAN": 6.613, "LDA": 5.115, "PBE0": 7.155, "ωB97M-V": 7.775, "Hartree–Fock": 9.769, "MP2": 5.887, "CCSD(T)": 6.664, "ZBL": 18.36, "Kr–C": 6.846, "Molière": 7.359}, {"distance_Å": 2.0, "r²SCAN": 0.391, "LDA": -0.868, "PBE0": 0.953, "ωB97M-V": 1.482, "Hartree–Fock": 3.427, "MP2": -0.116, "CCSD(T)": 0.457, "ZBL": 10.0, "Kr–C": 2.914, "Molière": 2.953}, {"distance_Å": 2.2, "r²SCAN": -1.929, "LDA": -3.029, "PBE0": -1.372, "ωB97M-V": -0.91, "Hartree–Fock": 0.846, "MP2": -2.194, "CCSD(T)": -1.838, "ZBL": 5.61, "Kr–C": 1.253, "Molière": 1.197}, {"distance_Å": 2.4, "r²SCAN": -2.537, "LDA": -3.529, "PBE0": -2.0, "ωB97M-V": -1.581, "Hartree–Fock": -0.108, "MP2": -2.551, "CCSD(T)": -2.415, "ZBL": 3.213, "Kr–C": 0.544, "Molière": 0.489}], "closest_approach": {"about": "The turning point of a head-on collision with that energy in the centre-of-mass frame, by interpolating each method's energies.", "values": [{"energy_eV": 1, "distance_Å": {"r²SCAN": 1.968, "LDA": 1.914, "PBE0": 1.997, "ωB97M-V": 2.027, "Hartree–Fock": 2.182, "MP2": 1.943, "CCSD(T)": 1.971, "ZBL": 2.837, "Kr–C": 2.254, "Molière": 2.24}, "formulas'_errors_in_%_of_r²SCAN's_distance": {"ZBL": 44.1, "Kr–C": 14.5, "Molière": 13.8}, "of_the_methods_but_Hartree–Fock": {"spread_in_%_of_r²SCAN's_distance": 5.8, "against_ZBL": "all stop the atoms closer together"}}, {"energy_eV": 3, "distance_Å": {"r²SCAN": 1.892, "LDA": 1.852, "PBE0": 1.911, "ωB97M-V": 1.931, "Hartree–Fock": 2.023, "MP2": 1.873, "CCSD(T)": 1.894, "ZBL": 2.425, "Kr–C": 1.993, "Molière": 1.997}, "formulas'_errors_in_%_of_r²SCAN's_distance": {"ZBL": 28.1, "Kr–C": 5.3, "Molière": 5.5}, "of_the_methods_but_Hartree–Fock": {"spread_in_%_of_r²SCAN's_distance": 4.2, "against_ZBL": "all stop the atoms closer together"}}, {"energy_eV": 10, "distance_Å": {"r²SCAN": 1.737, "LDA": 1.712, "PBE0": 1.746, "ωB97M-V": 1.757, "Hartree–Fock": 1.795, "MP2": 1.724, "CCSD(T)": 1.738, "ZBL": 2.0, "Kr–C": 1.712, "Molière": 1.733}, "formulas'_errors_in_%_of_r²SCAN's_distance": {"ZBL": 15.1, "Kr–C": -1.4, "Molière": -0.2}, "of_the_methods_but_Hartree–Fock": {"spread_in_%_of_r²SCAN's_distance": 2.6, "against_ZBL": "all stop the atoms closer together"}}, {"energy_eV": 30, "distance_Å": {"r²SCAN": 1.534, "LDA": 1.521, "PBE0": 1.537, "ωB97M-V": 1.542, "Hartree–Fock": 1.557, "MP2": 1.53, "CCSD(T)": 1.536, "ZBL": 1.647, "Kr–C": 1.461, "Molière": 1.498}, "formulas'_errors_in_%_of_r²SCAN's_distance": {"ZBL": 7.4, "Kr–C": -4.7, "Molière": -2.4}, "of_the_methods_but_Hartree–Fock": {"spread_in_%_of_r²SCAN's_distance": 1.4, "against_ZBL": "all stop the atoms closer together"}}, {"energy_eV": 100, "distance_Å": {"r²SCAN": 1.267, "LDA": 1.261, "PBE0": 1.268, "ωB97M-V": 1.27, "Hartree–Fock": 1.277, "MP2": 1.268, "CCSD(T)": 1.27, "ZBL": 1.304, "Kr–C": 1.195, "Molière": 1.245}, "formulas'_errors_in_%_of_r²SCAN's_distance": {"ZBL": 2.9, "Kr–C": -5.7, "Molière": -1.7}, "of_the_methods_but_Hartree–Fock": {"spread_in_%_of_r²SCAN's_distance": 0.7, "against_ZBL": "all stop the atoms closer together"}}, {"energy_eV": 300, "distance_Å": {"r²SCAN": 1.013, "LDA": 1.01, "PBE0": 1.013, "ωB97M-V": 1.014, "Hartree–Fock": 1.017, "MP2": 1.013, "CCSD(T)": 1.014, "ZBL": 1.032, "Kr–C": 0.963, "Molière": 1.022}, "formulas'_errors_in_%_of_r²SCAN's_distance": {"ZBL": 1.9, "Kr–C": -4.9, "Molière": 0.9}, "of_the_methods_but_Hartree–Fock": {"spread_in_%_of_r²SCAN's_distance": 0.4, "against_ZBL": "all stop the atoms closer together"}}, {"energy_eV": 1000, "distance_Å": {"r²SCAN": 0.759, "LDA": 0.757, "PBE0": 0.759, "ωB97M-V": 0.759, "Hartree–Fock": 0.76, "MP2": 0.759, "CCSD(T)": 0.759, "ZBL": 0.773, "Kr–C": 0.729, "Molière": 0.788}, "formulas'_errors_in_%_of_r²SCAN's_distance": {"ZBL": 1.9, "Kr–C": -4.0, "Molière": 3.9}, "of_the_methods_but_Hartree–Fock": {"spread_in_%_of_r²SCAN's_distance": 0.2, "against_ZBL": "all stop the atoms closer together"}}, {"energy_eV": 3000, "distance_Å": {"r²SCAN": 0.557, "LDA": 0.557, "PBE0": 0.557, "ωB97M-V": 0.557, "Hartree–Fock": 0.558, "ZBL": 0.57, "Kr–C": 0.541, "Molière": 0.589}, "formulas'_errors_in_%_of_r²SCAN's_distance": {"ZBL": 2.3, "Kr–C": -3.0, "Molière": 5.6}, "of_the_methods_but_Hartree–Fock": {"spread_in_%_of_r²SCAN's_distance": 0.1, "against_ZBL": "all stop the atoms closer together"}}]}, "momentum_transfer_cross_section": {"about": "The classical scattering integral of 1 − cos θ over the impact area, at that energy in the centre-of-mass frame, by our own quadrature. A calculated curve counts only where it's positive, so the pair's attraction is left out. The nuclear stopping is the energy that the moving atom loses to one at rest, integrated over the impact area, and so is that area times half its loss in a head-on collision. It's for the elements' mean masses, and leaves out electronic stopping.", "values": [{"energy_eV": 100, "area_Å²": {"r²SCAN": 5.74, "LDA": 5.69, "PBE0": 5.75, "ωB97M-V": 5.77, "Hartree–Fock": 5.81, "MP2": 5.74, "CCSD(T)": 5.76, "ZBL": 6.13, "Kr–C": 5.06, "Molière": 5.42}, "formulas'_errors_in_%_of_r²SCAN's_area": {"ZBL": 6.8, "Kr–C": -11.9, "Molière": -5.5}, "nuclear_stopping": {"Pd on Pb": {"energy_in_the_laboratory_eV": 151, "eV_Å²": {"r²SCAN": 390.0, "ZBL": 416.0}}, "Pb on Pd": {"energy_in_the_laboratory_eV": 295, "eV_Å²": {"r²SCAN": 758.0, "ZBL": 810.0}}}}, {"energy_eV": 300, "area_Å²": {"r²SCAN": 3.79, "LDA": 3.76, "PBE0": 3.79, "ωB97M-V": 3.79, "Hartree–Fock": 3.81, "MP2": 3.79, "CCSD(T)": 3.8, "ZBL": 3.9, "Kr–C": 3.37, "Molière": 3.74}, "formulas'_errors_in_%_of_r²SCAN's_area": {"ZBL": 3.1, "Kr–C": -11.1, "Molière": -1.3}, "nuclear_stopping": {"Pd on Pb": {"energy_in_the_laboratory_eV": 454, "eV_Å²": {"r²SCAN": 771.0, "ZBL": 794.0}}, "Pb on Pd": {"energy_in_the_laboratory_eV": 884, "eV_Å²": {"r²SCAN": 1500.0, "ZBL": 1550.0}}}}, {"energy_eV": 1000, "area_Å²": {"r²SCAN": 2.18, "LDA": 2.17, "PBE0": 2.18, "ωB97M-V": 2.18, "Hartree–Fock": 2.18, "MP2": 2.18, "CCSD(T)": 2.18, "ZBL": 2.25, "Kr–C": 1.99, "Molière": 2.3}, "formulas'_errors_in_%_of_r²SCAN's_area": {"ZBL": 3.4, "Kr–C": -8.5, "Molière": 5.8}, "nuclear_stopping": {"Pd on Pb": {"energy_in_the_laboratory_eV": 1514, "eV_Å²": {"r²SCAN": 1480.0, "ZBL": 1530.0}}, "Pb on Pd": {"energy_in_the_laboratory_eV": 2947, "eV_Å²": {"r²SCAN": 2880.0, "ZBL": 2970.0}}}}, {"energy_eV": 3000, "area_Å²": {"r²SCAN": 1.22, "LDA": 1.22, "PBE0": 1.22, "ωB97M-V": 1.22, "Hartree–Fock": 1.23, "ZBL": 1.27, "Kr–C": 1.14, "Molière": 1.35}, "formulas'_errors_in_%_of_r²SCAN's_area": {"ZBL": 3.7, "Kr–C": -7.1, "Molière": 10.0}, "nuclear_stopping": {"Pd on Pb": {"energy_in_the_laboratory_eV": 4541, "eV_Å²": {"r²SCAN": 2490.0, "ZBL": 2580.0}}, "Pb on Pd": {"energy_in_the_laboratory_eV": 8841, "eV_Å²": {"r²SCAN": 4850.0, "ZBL": 5030.0}}}}]}, "electronic_states": {"about": "In r²SCAN. The screening is the energy as a share of the bare nuclei's repulsion. The spin is the excess of electrons with one spin over those with the other, or 2S. Where S² is well over S(S + 1), the determinant mixes several spin states, and its spin needn't be the true ground state's. Other methods' spins are given where their lowest configuration's differs. A dipole is positive if the second atom's end is. The next configuration's energy is over the lowest's, and is given only where one that was run lies within 1 eV. It has to differ in its numbers of σ, π, δ or φ electrons, or of doubly filled orbitals.", "values": [{"distance_Å": 0.4, "screening": 0.0616, "electrons": "44 σ, 52 π, 24 δ, 8 φ", "spin": 0, "S²": 0.0, "highest_filled_level_eV": -5.48, "dipole_D": 0.11, "starts_tried": 6}, {"distance_Å": 0.45, "screening": 0.0484, "electrons": "44 σ, 52 π, 24 δ, 8 φ", "spin": 0, "S²": 0.0, "highest_filled_level_eV": -5.67, "dipole_D": -4.18, "starts_tried": 12}, {"distance_Å": 0.5, "screening": 0.0388, "electrons": "45 σ, 52 π, 24 δ, 7 φ", "spin": 2, "S²": 2.01, "highest_filled_level_eV": -5.69, "dipole_D": -0.8, "starts_tried": 19}, {"distance_Å": 0.6, "screening": 0.026, "electrons": "46 σ, 52 π, 24 δ, 6 φ", "spin": 0, "S²": 1.0, "highest_filled_level_eV": -2.65, "dipole_D": 2.49, "spin_in_other_methods": {"LDA": 2, "PBE0": 2, "ωB97M-V": 2, "Hartree–Fock": 2}, "starts_tried": 24}, {"distance_Å": 0.7, "screening": 0.0176, "electrons": "46 σ, 54 π, 24 δ, 4 φ", "spin": 2, "S²": 2.01, "highest_filled_level_eV": -3.29, "dipole_D": 2.19, "next_configuration_eV": 0.91, "starts_tried": 19}, {"distance_Å": 0.8, "screening": 0.0119, "electrons": "46 σ, 54 π, 24 δ, 4 φ", "spin": 2, "S²": 2.01, "highest_filled_level_eV": -4.36, "dipole_D": 1.76, "next_configuration_eV": 0.98, "starts_tried": 13}, {"distance_Å": 0.9, "screening": 0.00827, "electrons": "46 σ, 54 π, 24 δ, 4 φ", "spin": 2, "S²": 2.01, "highest_filled_level_eV": -5.66, "dipole_D": 1.95, "next_configuration_eV": 0.82, "starts_tried": 12}, {"distance_Å": 1.0, "screening": 0.00584, "electrons": "45 σ, 55 π, 24 δ, 4 φ", "spin": 2, "S²": 2.01, "highest_filled_level_eV": -5.64, "dipole_D": -0.14, "next_configuration_eV": 0.75, "starts_tried": 12}, {"distance_Å": 1.1, "screening": 0.00416, "electrons": "45 σ, 55 π, 24 δ, 4 φ", "spin": 2, "S²": 2.01, "highest_filled_level_eV": -5.15, "dipole_D": 0.35, "next_configuration_eV": 0.26, "starts_tried": 13}, {"distance_Å": 1.2, "screening": 0.00295, "electrons": "46 σ, 54 π, 24 δ, 4 φ", "spin": 2, "S²": 2.01, "highest_filled_level_eV": -5.06, "dipole_D": 1.7, "next_configuration_eV": 0.81, "starts_tried": 16}, {"distance_Å": 1.3, "screening": 0.00207, "electrons": "46 σ, 54 π, 24 δ, 4 φ", "spin": 2, "S²": 2.07, "highest_filled_level_eV": -4.76, "dipole_D": 0.5, "starts_tried": 15}, {"distance_Å": 1.4, "screening": 0.00144, "electrons": "46 σ, 54 π, 24 δ, 4 φ", "spin": 2, "S²": 2.07, "highest_filled_level_eV": -4.29, "dipole_D": 0.0, "next_configuration_eV": 0.16, "starts_tried": 18}, {"distance_Å": 1.5, "screening": 0.000972, "electrons": "47 σ, 53 π, 24 δ, 4 φ", "spin": 2, "S²": 2.01, "highest_filled_level_eV": -4.11, "dipole_D": 0.96, "spin_in_other_methods": {"MP2": 0}, "next_configuration_eV": 0.37, "starts_tried": 16}, {"distance_Å": 1.6, "screening": 0.000638, "electrons": "47 σ, 53 π, 24 δ, 4 φ", "spin": 2, "S²": 2.01, "highest_filled_level_eV": -3.94, "dipole_D": 0.67, "spin_in_other_methods": {"LDA": 0, "MP2": 0, "CCSD(T)": 0}, "next_configuration_eV": 0.04, "starts_tried": 14}, {"distance_Å": 1.8, "screening": 0.000219, "electrons": "48 σ, 52 π, 24 δ, 4 φ", "spin": 0, "S²": 0.0, "highest_filled_level_eV": -4.26, "dipole_D": 0.83, "spin_in_other_methods": {"Hartree–Fock": 2}, "next_configuration_eV": 0.45, "starts_tried": 13}, {"distance_Å": 2.0, "screening": 1.44e-05, "electrons": "48 σ, 52 π, 24 δ, 4 φ", "spin": 0, "S²": 0.0, "highest_filled_level_eV": -4.34, "dipole_D": 0.91, "spin_in_other_methods": {"Hartree–Fock": 2}, "next_configuration_eV": 0.6, "starts_tried": 12}, {"distance_Å": 2.2, "screening": -7.81e-05, "electrons": "48 σ, 52 π, 24 δ, 4 φ", "spin": 0, "S²": 0.0, "highest_filled_level_eV": -4.32, "dipole_D": 1.14, "spin_in_other_methods": {"Hartree–Fock": 2}, "next_configuration_eV": 0.56, "starts_tried": 15}, {"distance_Å": 2.4, "screening": -0.000112, "electrons": "48 σ, 52 π, 24 δ, 4 φ", "spin": 0, "S²": 0.0, "highest_filled_level_eV": -4.25, "dipole_D": 1.44, "spin_in_other_methods": {"Hartree–Fock": 2}, "next_configuration_eV": 0.43, "starts_tried": 15}]}, "convergence_with_the_basis": [{"distance_Å": 0.6, "r²SCAN_eV": {"double_zeta": 2386.8, "triple_zeta": 2358.1, "quadruple_zeta": 2346.9}, "triple_over_quadruple_in_%": 0.5}, {"distance_Å": 1.0, "r²SCAN_eV": {"double_zeta": 324.6, "triple_zeta": 317.4, "quadruple_zeta": 315.5}, "triple_over_quadruple_in_%": 0.6}, {"distance_Å": 1.5, "r²SCAN_eV": {"double_zeta": 35.92, "triple_zeta": 35.18, "quadruple_zeta": 35.07}, "triple_over_quadruple_in_%": 0.3}, {"distance_Å": 1.8, "r²SCAN_eV": {"double_zeta": 6.835, "triple_zeta": 6.613, "quadruple_zeta": 6.564}, "triple_over_quadruple_in_%": 0.7}], "against_VASP": {"about": "How close VASP's PAW files can come. These are other runs than those above: r²SCAN without spin and with Fermi smearing of 0.3 eV, for the pair and its atoms, so that both codes treat spin and occupations alike. The values are free energies. VASP had its PBE-made files, a cubic box of 11 Å and the stated cutoff. Its error is against PySCF with all electrons, and includes those of its frozen cores, its overlapping spheres, its cutoff and its box, and that of PySCF's basis. The box's reached 3.5% in tests with Cs, at 3 eV. VASP's error is given as a percentage only where the all-electron repulsion is over 3 eV. A null is a run that didn't converge or finish, as VASP's may not where its spheres overlap far.", "values": [{"distance_Å": 1.1, "all_electrons_eV": 205.5, "VASP_eV": {"Pd and Pb at 400 eV": 31.22, "Pd_pv and Pb_d at 400 eV": 108.4, "Pd_sv_GW and Pb_sv_GW at 900 eV": 224.2}, "error_in_%": {"Pd and Pb at 400 eV": -84.8, "Pd_pv and Pb_d at 400 eV": -47.2, "Pd_sv_GW and Pb_sv_GW at 900 eV": 9.1}}, {"distance_Å": 1.2, "all_electrons_eV": 134.1, "VASP_eV": {"Pd and Pb at 400 eV": 21.15, "Pd_pv and Pb_d at 400 eV": 72.09, "Pd_sv_GW and Pb_sv_GW at 900 eV": 141.3}, "error_in_%": {"Pd and Pb at 400 eV": -84.2, "Pd_pv and Pb_d at 400 eV": -46.2, "Pd_sv_GW and Pb_sv_GW at 900 eV": 5.4}}, {"distance_Å": 1.3, "all_electrons_eV": 87.06, "VASP_eV": {"Pd and Pb at 400 eV": 14.98, "Pd_pv and Pb_d at 400 eV": 50.1, "Pd_sv_GW and Pb_sv_GW at 900 eV": 89.9}, "error_in_%": {"Pd and Pb at 400 eV": -82.8, "Pd_pv and Pb_d at 400 eV": -42.5, "Pd_sv_GW and Pb_sv_GW at 900 eV": 3.3}}, {"distance_Å": 1.4, "all_electrons_eV": 55.85, "VASP_eV": {"Pd and Pb at 400 eV": 11.14, "Pd_pv and Pb_d at 400 eV": 35.74, "Pd_sv_GW and Pb_sv_GW at 900 eV": 57.14}, "error_in_%": {"Pd and Pb at 400 eV": -80.1, "Pd_pv and Pb_d at 400 eV": -36.0, "Pd_sv_GW and Pb_sv_GW at 900 eV": 2.3}}, {"distance_Å": 1.5, "all_electrons_eV": 35.2, "VASP_eV": {"Pd and Pb at 400 eV": 8.489, "Pd_pv and Pb_d at 400 eV": 25.44, "Pd_sv_GW and Pb_sv_GW at 900 eV": 35.78}, "error_in_%": {"Pd and Pb at 400 eV": -75.9, "Pd_pv and Pb_d at 400 eV": -27.7, "Pd_sv_GW and Pb_sv_GW at 900 eV": 1.7}}, {"distance_Å": 1.6, "all_electrons_eV": 21.56, "VASP_eV": {"Pd and Pb at 400 eV": 6.298, "Pd_pv and Pb_d at 400 eV": 17.47, "Pd_sv_GW and Pb_sv_GW at 900 eV": 21.8}, "error_in_%": {"Pd and Pb at 400 eV": -70.8, "Pd_pv and Pb_d at 400 eV": -19.0, "Pd_sv_GW and Pb_sv_GW at 900 eV": 1.1}}, {"distance_Å": 1.8, "all_electrons_eV": 6.709, "VASP_eV": {"Pd and Pb at 400 eV": 2.286, "Pd_pv and Pb_d at 400 eV": 6.401, "Pd_sv_GW and Pb_sv_GW at 900 eV": 6.759}, "error_in_%": {"Pd and Pb at 400 eV": -65.9, "Pd_pv and Pb_d at 400 eV": -4.6, "Pd_sv_GW and Pb_sv_GW at 900 eV": 0.7}}, {"distance_Å": 2.0, "all_electrons_eV": 0.524, "VASP_eV": {"Pd and Pb at 400 eV": -0.646, "Pd_pv and Pb_d at 400 eV": 0.59, "Pd_sv_GW and Pb_sv_GW at 900 eV": 0.531}}, {"distance_Å": 2.2, "all_electrons_eV": -1.819, "VASP_eV": {"Pd and Pb at 400 eV": -2.145, "Pd_pv and Pb_d at 400 eV": -1.796, "Pd_sv_GW and Pb_sv_GW at 900 eV": -1.823}}, {"distance_Å": 2.4, "all_electrons_eV": -2.488, "VASP_eV": {"Pd and Pb at 400 eV": -2.613, "Pd_pv and Pb_d at 400 eV": -2.49, "Pd_sv_GW and Pb_sv_GW at 900 eV": -2.493}}]}, "run_times": ["a free atom's levels in PySCF, in r²SCAN and then Hartree–Fock, to choose its frozen core, 2 runs (1 atoms): 4 to 9 s each on 16 vCPUs (AMD EPYC).", "all-electron runs of a free atom in PySCF: a search of its configurations in r²SCAN, and then LDA, PBE0, ωB97M-V, Hartree–Fock, MP2 and CCSD(T), 2 runs (1 atoms): 75 to 84 s each on 16 vCPUs (AMD EPYC).", "all-electron runs of the pair at each distance in PySCF: a search of its configurations in r²SCAN, and then LDA, PBE0, ωB97M-V, Hartree–Fock, MP2 and CCSD(T) (2 atoms): 6,166 s on 32 vCPUs (AMD EPYC).", "a search of the pair's configurations, in all-electron Hartree–Fock in PySCF (2 atoms): 4,399 s on 32 vCPUs (Intel Xeon).", "all-electron runs of a free atom in PySCF, from each high-spin filling of its s and d orbitals: r²SCAN, LDA, PBE0, ωB97M-V, Hartree–Fock, MP2 and CCSD(T) (1 atoms): 77 s on 16 vCPUs (AMD EPYC).", "all-electron r²SCAN single points without spin in PySCF, of the pair and its atoms (2 atoms): 429 s on 16 vCPUs (AMD EPYC)."]}